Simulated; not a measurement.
{"formula": "Hf4SiN2", "space_group": "Cmcm", "property": "electric field gradients and quadrupole couplings", "method": {"name": "r²SCAN", "program": "dft", "known_error": "In our tests on 74 crystals, 83 quadrupole couplings of various elements lay typically 10% from the measured ones, and within 25% four times in five, though small ones can be far off."}, "notes": ["The gradients are for atoms at rest. Vzz is the tensor's principal value of largest size. A coupling is the size of eQVzz/h, for the isotope's tabulated quadrupole moment Q (Stone, IAEA, INDC(NDS)-0833, 2021). A site's number counts its element's sites in the structure's order.", "Spin–orbit coupling is left out, which can move the gradients at and beside Hf. In our tests it moved some heavy elements' by next to nothing, and Bi's in Bi₂Se₃ by over half."], "caution": "Some of these results are doubtful; see the notes after them.", "structure": {"cell": {"a": 3.369, "b": 10.813, "c": 11.276}, "sites": [["Hf", "4a", 0, 0, 0], ["Hf", "4c", 0, 0.423, 0.25], ["Hf", "8f", 0, 0.27, 0.6099], ["Si", "4c", 0, 0.105, 0.25], ["N", "8f", 0, 0.3649, 0.0622]], "relaxed_in": "r²SCAN", "starting_structure": "a calculated one from the Alexandria database"}, "values": {"sites": {"Hf1": {"Vzz_1e21_V_per_m2": 9.71, "asymmetry": 0.12, "isotope": "177Hf", "quadrupole_coupling_size_MHz": 791, "highest_NQR_line_MHz": 169}, "Hf2": {"Vzz_1e21_V_per_m2": 17.7, "asymmetry": 0.33, "isotope": "177Hf", "quadrupole_coupling_size_MHz": 1444, "highest_NQR_line_MHz": 306}, "Hf3": {"Vzz_1e21_V_per_m2": -17.2, "asymmetry": 0.21, "isotope": "177Hf", "quadrupole_coupling_size_MHz": 1401, "highest_NQR_line_MHz": 299}, "Si": {"Vzz_1e21_V_per_m2": -2.14, "asymmetry": 0.9}, "N": {"Vzz_1e21_V_per_m2": -1.8, "asymmetry": 0.75, "Vzz_axis": "towards a neighbouring Hf", "isotope": "14N", "quadrupole_coupling_size_MHz": 0.888, "highest_NQR_line_MHz": 0.833}}}, "ground_state": {"method": "r²SCAN", "program": "dft", "energy_above_hull_meV_per_atom": 85, "magnetic_order": "none"}, "notes_on_the_results": {"notes": ["By Löwdin's projections, N's p orbital along the axis of Vzz holds 1.43 electrons, and the two across it 1.38 each on average. These counts move charge from anions to cations, so they compare only between sites with like neighbours, and to about 0.03 electron. In our tests an imbalance of under 0.2 electron followed the gradient poorly.", "At Hf1, Hf2, Hf3 and Si, a coarser mesh of k-points may change the gradient by up to a quarter, or by 0.04 × 10²¹ V/m² where it is small.", "Where the asymmetry is near 1, Vzz's sign and axis say little."]}, "run_times": {"this_property": ["r²SCAN single point with electric field gradients, 2 runs (14 atoms): 18 s (450 k-points) and 21 s (960 k-points) on 16 vCPUs (AMD EPYC).", "r²SCAN single point (14 atoms, 450 k-points): 22 s on 16 vCPUs (AMD EPYC).", "Together these used 16 vCPU-minutes."]}}